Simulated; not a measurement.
{"formula": "LiReO3", "space_group": "R3c", "property": "phonon-limited electrical resistivity", "method": {"name": "An attempt at harmonic phonons and their coupling to the electrons by linear response in r²SCAN, without spin–orbit coupling, and then at the Boltzmann equation, whose result our own script scales to the converged plasma energy", "program": "dft", "known_error": "In our tests it gave 0.35 to 1.6 times the measured resistivities of 37 compounds, and typically 0.85 times."}, "notes": ["Spin–orbit coupling is left out, which may matter with Re.", "The remaining notes are on the crystal's structure and ground state.", "Without a U, r²SCAN can turn an insulating oxide or halide with moments into a metal.", "The magnetic orders were compared without spin–orbit coupling, which is strong on Re, and can change which is lowest.", "r²SCAN can give a metal moments that are too large, or that the real one lacks, and can choose the wrong order."], "caution": "Some of these results are doubtful; see the notes after them.", "values": {"resistivity_300K_microohm_cm": null}, "structure": {"cell": {"a": 5.067, "c": 13.508}, "sites": [["Li", "6a", 0, 0, 0], ["Re", "6a", 0, 0, 0.2151], ["O", "18b", 0.0512, 0.3379, 0.295]], "relaxed_in": "r²SCAN", "starting_structure": "a calculated one from the Materials Project"}, "ground_state": {"method": "r²SCAN", "program": "dft", "energy_above_hull_meV_per_atom": 65, "magnetic_order": "antiferromagnetic"}, "notes_on_the_results": {"notes": ["No value is given. The ground state has moments, which a run in PBEsol didn't keep, and this calculation is of the crystal without them.", "The run's numbers follow all the same. They may be far off.", "The DFT code relaxed the crystal again in r²SCAN, where its volume is 0.4% smaller. Linear response gave its harmonic phonons and their coupling to the electrons, on a mesh that stands for a supercell 13 Å wide. The electrons' smearing of 0.4 eV, with which the phonons were calculated, can hide a weak charge-density wave. For the sums over the Fermi surface, the phonons and their coupling were interpolated onto a much denser mesh.", "By the Boltzmann equation, phonons give a perfect crystal 69.1 μΩ cm at 300 K, as the inverse of its mean conductivity. It is 82.9 in the plane of a and b, and 51.9 along c.", "Carriers, in r²SCAN: a plasma energy of 3.62 eV, 0.51 states per eV per atom at the Fermi level, and a root mean square speed of 0.31 × 10⁶ m/s. The plasma energy is a root mean square over directions. It is 3.37 in the plane of a and b, and 4.07 along c. The density of states is averaged over much less than 0.1 eV, and a mean over that range differs from it.", "Scattering: λ = 1.22, and λ_tr = 1.08 with each collision counted by how much it turns the current. Half of λ_tr comes from phonons under 33.4 meV. The lifetime, by Drude's formula, is 5.41 fs.", "In μΩ cm, the resistivity is 1207 λ_tr over the square of the plasma energy in eV, times 0.84 for how fully 300 K excites the phonons, and times 0.83 for the rest: the current favours the states that scatter least, and the bands change within kT of the Fermi level. With only the temperature and the phonons' excitation changed, as in Ziman's formula, it rises by 0.437% per K at 300 K, and falls to 5.25 μΩ cm at 77 K, where that formula errs high. Half of the resistivity at 77 K comes from phonons under 21.2 meV.", "The mean free path, weighted by the current, is 3.25 nm. A square wire 8 nm wide along c, the best of three directions at right angles, would have 73.1 μΩ cm, if its walls scatter every electron diffusely. Wires in other directions may differ: in our two tests on cubic metals, they gave up to 7% more in NiAl, and about twice as much in ReO₃.", "By Drude's formula, the resistivity is scaled from the plasma energy on the Fermi surface's mesh to the converged one. The mean free path isn't scaled, and its change with the mesh isn't given. With an eighth of the points on the mesh for the Fermi surface, the resistivity comes out 1% lower, and the wire's differs by under 1%. The density of states on the mesh for the Fermi surface is 5% above the converged one, so λ is probably about as much too high. The figure that is given for the states at the Fermi level is the converged one, and not the mesh's. The phonons' own mesh wasn't refined. At q = (0, 0, 1.5) and q = (0.5, 0, 0.5) in the reciprocal axes of the cell that is given, where a distortion would double the primitive cell, the phonons are merely interpolated, so an instability there could be missed.", "The remaining notes are on the crystal's structure and ground state.", "In its magnetic order, a distortion strains the crystal by up to 0.4% and shifts atoms by up to 0.02 Å, which is averaged out in the structure that is given."]}, "run_times": {"this_property": ["r²SCAN single point, 2 runs (10 atoms): 6 s (108 k-points) and 8 s (1,024 k-points) on 4 vCPUs.", "r²SCAN relaxation (10 atoms, 432 k-points, 7 steps): 14 s on 16 vCPUs (Intel Xeon).", "r²SCAN DFPT electron–phonon coupling with its ground state, Boltzmann resistivity and Eliashberg equations (10 atoms, 432 k-points, 16-point q-mesh, 8,192-point fine k- and q-mesh): 12 min on 60 vCPUs (AMD EPYC).", "Together these used 12 vCPU-hours."]}}